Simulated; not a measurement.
{"material": "amorphous Zn₀.₇Ti₀.₃O₁.₁₁N₀.₁₂ on monolayer MoTe₂", "family": "amorphous insulators on monolayer channels", "design": {"channel": "MoTe2", "host": "Zn", "guest": "Ti", "share": 0.3, "nitrogen": 0.1}, "what": "one cell of amorphous Zn₀.₇Ti₀.₃O₁.₁₁N₀.₁₂", "formula": "Ti17Zn40N8O62", "method": "Quenched from the melt with the learned potential PET-MAD, which also gave the vibrations, and relaxed with its cell in r²SCAN (our DFT code). The gap with vibrations is from one snapshot, so its difference from the gap at rest is noisy. A gap is at Γ. It passes over one filled level for every 20 anions, and up to as many empty ones that are spread over fewer than ten atoms. The optical permittivity is from r²SCAN in VASP.", "check_against_measurements": {"summary": "This method failed its check, against 20 barriers for holes by photoemission on MoS₂ and WS₂ of one or more layers. A change of insulator was 1.31 eV off (root mean square), where 0.5 was allowed and predicting no change gives 1.28. The values were 1.0 eV off, and the worst, one each of TiO₂ and ZnO, 2.5 eV. Three changes of channel on silica were 0.95 eV off, against 0.57. Six conduction edges by internal photoemission were from 0.4 eV too low to 1.4 eV too high. These figures are from before hydrogen was tethered to the anions in the melt. The channel's gap, which the barrier for electrons subtracts, is unchecked, as are the density, the permittivity and the bonds.", "properties": {}}, "caveats": ["By our own rule, a cell is partly crystallised if its cations' strongest Bragg peak is over half a perfect crystal's. Glassy ones have 0.15 to 0.4 of it, and some lie between.", "The hybrid's gaps of these glasses can miss those of real films by about 2 eV either way. Silica's is 9.9 eV against a measured 8.9 (Afanas'ev and Stesmans, 2000)."], "quench_ps": 15.3, "partly_crystallised": false, "density_g_cm3": 4.643, "optical_permittivity_zz": 4.435, "gap_ev": {"r2scan": 2.614, "hse06": 3.698, "dielectric_dependent_pbe0": 4.219, "dielectric_dependent_pbe0_with_vibrations": 4.016}, "cations": {"Ti": {"anions_around": 5.0, "median_bond_angstrom": 1.888}, "Zn": {"anions_around": 4.0, "median_bond_angstrom": 1.99}}, "largest_force_left_ev_angstrom": 0.012, "structure_from_learned_potential": {"lattice_angstrom": [[11.739, 0.0, 0.0], [0.0, 11.739, 0.0], [0.0, 0.0, 11.739]], "sites_fractional": [["Ti", 0.8449, 0.1065, 0.3113], ["N", 0.3309, 0.5071, 0.7402], ["O", 0.7809, 0.6821, 0.7539], ["Zn", 0.8785, 0.4262, 0.9253], ["Zn", 0.2351, 0.1538, 0.56], ["Ti", 0.5764, 0.4493, 0.2566], ["O", 0.9326, 0.0517, 0.9965], ["Zn", 0.7997, 0.0135, 0.0789], ["O", 0.1012, 0.3859, 0.2381], ["O", 0.2338, 0.0141, 0.6525], ["O", 0.6985, 0.0641, 0.362], ["O", 0.3361, 0.7035, 0.9656], ["Zn", 0.7453, 0.7008, 0.3578], ["O", 0.7885, 0.1632, 0.1655], ["Ti", 0.4879, 0.4919, 0.7524], ["O", 0.3285, 0.8067, 0.4138], ["Ti", 0.9985, 0.2977, 0.7389], ["O", 0.1176, 0.8417, 0.5319], ["N", 0.2349, 0.4485, 0.0209], ["Zn", 0.0145, 0.8116, 0.6647], ["O", 0.0969, 0.6176, 0.3464], ["Zn", 0.7918, 0.8509, 0.7272], ["Zn", 0.8109, 0.4496, 0.4301], ["O", 0.868, 0.9396, 0.2202], ["O", 0.5146, 0.9456, 0.5209], ["N", 0.9362, 0.0222, 0.4313], ["O", 0.3149, 0.3052, 0.2569], ["O", 0.5438, 0.4236, 0.6149], ["Zn", 0.8886, 0.5712, 0.7017], ["Zn", 0.1838, 0.0709, 0.797], ["O", 0.8837, 0.4919, 0.2685], ["O", 0.3081, 0.6245, 0.2179], ["Zn", 0.0794, 0.4427, 0.0688], ["Zn", 0.2647, 0.293, 0.9818], ["Zn", 0.1329, 0.884, 0.0423], ["N", 0.6382, 0.9875, 0.0797], ["Ti", 0.0257, 0.4825, 0.3319], ["Zn", 0.4341, 0.0551, 0.4312], ["Zn", 0.8875, 0.7995, 0.1096], ["O", 0.5539, 0.6306, 0.7539], ["Zn", 0.275, 0.5547, 0.9026], ["O", 0.2745, 0.8775, 0.1242], ["O", 0.2341, 0.6061, 0.5426], ["Zn", 0.8994, 0.0474, 0.6024], ["Zn", 0.8365, 0.3242, 0.2082], ["Zn", 0.3408, 0.0088, 0.0114], ["O", 0.7208, 0.5774, 0.4988], ["O", 0.7, 0.4094, 0.1601], ["Ti", 0.9866, 0.1945, 0.0365], ["O", 0.493, 0.461, 0.1197], ["Ti", 0.1416, 0.2196, 0.2445], ["O", 0.8927, 0.4233, 0.7635], ["Zn", 0.3709, 0.6495, 0.6293], ["O", 0.6358, 0.7486, 0.9826], ["O", 0.138, 0.2137, 0.0558], ["N", 0.9955, 0.818, 0.9941], ["O", 0.3887, 0.1628, 0.0476], ["Zn", 0.982, 0.2621, 0.4745], ["O", 0.9386, 0.2127, 0.6244], ["Zn", 0.8305, 0.5523, 0.1185], ["O", 0.3357, 0.2672, 0.8358], ["Ti", 0.6655, 0.9483, 0.4925], ["O", 0.785, 0.7001, 0.1778], ["O", 0.4482, 0.9218, 0.9188], ["O", 0.105, 0.9004, 0.2956], ["Ti", 0.5979, 0.8975, 0.9519], ["Ti", 0.1466, 0.5749, 0.6729], ["O", 0.4582, 0.4582, 0.3789], ["Zn", 0.0234, 0.6886, 0.4751], ["Ti", 0.2596, 0.8866, 0.5607], ["O", 0.6607, 0.3872, 0.3945], ["O", 0.7145, 0.8268, 0.5767], ["Zn", 0.6597, 0.6805, 0.6256], ["O", 0.8491, 0.2531, 0.3683], ["O", 0.4895, 0.2048, 0.4581], ["O", 0.6203, 0.2595, 0.987], ["O", 0.2708, 0.0183, 0.4469], ["N", 0.0112, 0.65, 0.6322], ["O", 0.5189, 0.4261, 0.8868], ["O", 0.0016, 0.1589, 0.2149], ["O", 0.635, 0.8354, 0.3554], ["O", 0.5405, 0.2402, 0.2277], ["O", 0.7283, 0.0541, 0.5916], ["Zn", 0.6283, 0.1536, 0.1124], ["Zn", 0.9581, 0.9359, 0.8812], ["O", 0.5474, 0.1833, 0.7427], ["Zn", 0.6457, 0.0638, 0.7303], ["Zn", 0.4912, 0.7869, 0.4242], ["Zn", 0.6308, 0.2199, 0.3761], ["O", 0.1128, 0.4197, 0.6953], ["O", 0.3235, 0.7999, 0.6815], ["O", 0.6159, 0.593, 0.2866], ["Zn", 0.5802, 0.9313, 0.2262], ["Zn", 0.4909, 0.2366, 0.8835], ["O", 0.1473, 0.6377, 0.8215], ["O", 0.9257, 0.3404, 0.0676], ["O", 0.2421, 0.1023, 0.2291], ["O", 0.974, 0.4306, 0.4701], ["O", 0.9638, 0.5511, 0.0121], ["Zn", 0.2755, 0.934, 0.2871], ["O", 0.4876, 0.7854, 0.1672], ["Zn", 0.364, 0.3266, 0.4193], ["Zn", 0.6794, 0.6369, 0.8735], ["Ti", 0.2594, 0.3404, 0.7159], ["Zn", 0.4781, 0.2489, 0.6169], ["O", 0.2146, 0.9609, 0.9092], ["O", 0.1251, 0.2063, 0.4098], ["Zn", 0.0356, 0.6744, 0.9314], ["N", 0.3164, 0.2964, 0.5773], ["Ti", 0.3964, 0.1724, 0.2037], ["O", 0.5043, 0.6496, 0.5246], ["Ti", 0.3519, 0.7364, 0.1171], ["Ti", 0.5695, 0.5065, 0.4855], ["Zn", 0.3203, 0.4628, 0.1609], ["Ti", 0.9578, 0.8909, 0.3389], ["N", 0.936, 0.9363, 0.7234], ["O", 0.4431, 0.026, 0.2653], ["O", 0.1451, 0.2155, 0.7347], ["O", 0.7289, 0.5061, 0.9653], ["O", 0.682, 0.9384, 0.8255], ["Ti", 0.6107, 0.4098, 0.0178], ["O", 0.8973, 0.7584, 0.3951], ["Zn", 0.6244, 0.7022, 0.1452], ["O", 0.9736, 0.242, 0.8791], ["Zn", 0.1039, 0.0366, 0.4098], ["Zn", 0.2568, 0.6578, 0.3787], ["Zn", 0.329, 0.8276, 0.8443]]}, "structure_after_r2scan": {"lattice_angstrom": [[12.065, -0.045, 0.11], [-0.045, 11.578, 0.148], [0.11, 0.148, 11.609]], "sites_fractional": [["Ti", 0.8427, 0.1051, 0.3147], ["N", 0.3343, 0.5053, 0.7401], ["O", 0.7789, 0.676, 0.7484], ["Zn", 0.8757, 0.4286, 0.9266], ["Zn", 0.2338, 0.1658, 0.5491], ["Ti", 0.579, 0.4455, 0.2466], ["O", 0.9289, 0.055, 0.9936], ["Zn", 0.7991, 0.0178, 0.079], ["O", 0.0999, 0.3748, 0.2397], ["O", 0.3046, 0.0339, 0.6663], ["O", 0.6976, 0.0645, 0.3649], ["O", 0.334, 0.7081, 0.9686], ["Zn", 0.7382, 0.7025, 0.3561], ["O", 0.7839, 0.1643, 0.1696], ["Ti", 0.4884, 0.4859, 0.7499], ["O", 0.3277, 0.8131, 0.413], ["Ti", 0.0084, 0.294, 0.7315], ["O", 0.1363, 0.8949, 0.5742], ["N", 0.2306, 0.4544, 0.0232], ["Zn", 0.0151, 0.8217, 0.6612], ["O", 0.0927, 0.6107, 0.3485], ["Zn", 0.7855, 0.847, 0.7263], ["Zn", 0.8087, 0.4383, 0.4265], ["O", 0.8715, 0.942, 0.2204], ["O", 0.5081, 0.9393, 0.5227], ["N", 0.9253, 0.0166, 0.4369], ["O", 0.3186, 0.3087, 0.2554], ["O", 0.5441, 0.4196, 0.6122], ["Zn", 0.8921, 0.5711, 0.7079], ["Zn", 0.2267, 0.0975, 0.7972], ["O", 0.8875, 0.4848, 0.2658], ["O", 0.3056, 0.6258, 0.2215], ["Zn", 0.0769, 0.4446, 0.0672], ["Zn", 0.2568, 0.2996, 0.9802], ["Zn", 0.1391, 0.8877, 0.0325], ["N", 0.6435, 0.9865, 0.0791], ["Ti", 0.0245, 0.4732, 0.3303], ["Zn", 0.4353, 0.0544, 0.4284], ["Zn", 0.8913, 0.8021, 0.1089], ["O", 0.5559, 0.624, 0.7545], ["Zn", 0.2773, 0.5602, 0.9], ["O", 0.2694, 0.88, 0.131], ["O", 0.2325, 0.6176, 0.5452], ["Zn", 0.8804, 0.0506, 0.6067], ["Zn", 0.8345, 0.3234, 0.1991], ["Zn", 0.3414, 0.0108, 0.0226], ["O", 0.7188, 0.5728, 0.4922], ["O", 0.7061, 0.4189, 0.1472], ["Ti", 0.9972, 0.1902, 0.0332], ["O", 0.498, 0.4638, 0.1125], ["Ti", 0.1375, 0.2069, 0.2442], ["O", 0.9087, 0.4193, 0.7669], ["Zn", 0.3709, 0.647, 0.6279], ["O", 0.6292, 0.7413, 0.9838], ["O", 0.1443, 0.208, 0.0647], ["N", 0.0023, 0.8213, 0.995], ["O", 0.3931, 0.1701, 0.0429], ["Zn", 0.9801, 0.2535, 0.4745], ["O", 0.9291, 0.2131, 0.6284], ["Zn", 0.8282, 0.5566, 0.1248], ["O", 0.3117, 0.2501, 0.8329], ["Ti", 0.6564, 0.9481, 0.4949], ["O", 0.7814, 0.7056, 0.1737], ["O", 0.451, 0.9279, 0.9296], ["O", 0.101, 0.8919, 0.3235], ["Ti", 0.5958, 0.8951, 0.9563], ["Ti", 0.1435, 0.5839, 0.6725], ["O", 0.4657, 0.4571, 0.3712], ["Zn", 0.9981, 0.6635, 0.4723], ["Ti", 0.2854, 0.9087, 0.5809], ["O", 0.6618, 0.3832, 0.3881], ["O", 0.7099, 0.8252, 0.5755], ["Zn", 0.6599, 0.6727, 0.6215], ["O", 0.853, 0.2532, 0.3685], ["O", 0.4899, 0.2043, 0.4589], ["O", 0.624, 0.2531, 0.9818], ["O", 0.277, 0.0293, 0.4511], ["N", 0.0107, 0.6573, 0.6325], ["O", 0.5036, 0.4076, 0.8849], ["O", 0.0007, 0.1498, 0.2135], ["O", 0.6299, 0.8351, 0.3562], ["O", 0.541, 0.2497, 0.2237], ["O", 0.7139, 0.0565, 0.5936], ["Zn", 0.6278, 0.1525, 0.1162], ["Zn", 0.956, 0.9387, 0.8789], ["O", 0.5323, 0.1796, 0.7502], ["Zn", 0.6299, 0.0617, 0.7336], ["Zn", 0.4846, 0.7858, 0.4217], ["Zn", 0.6274, 0.2173, 0.3749], ["O", 0.1183, 0.4234, 0.6889], ["O", 0.3367, 0.7977, 0.6889], ["O", 0.617, 0.5914, 0.2842], ["Zn", 0.5771, 0.9289, 0.2247], ["Zn", 0.4749, 0.2276, 0.8929], ["O", 0.1478, 0.6402, 0.8214], ["O", 0.9313, 0.3333, 0.0589], ["O", 0.2498, 0.1009, 0.2296], ["O", 0.9693, 0.4282, 0.4726], ["O", 0.9571, 0.5526, 0.015], ["Zn", 0.2631, 0.9364, 0.298], ["O", 0.4854, 0.7879, 0.1658], ["Zn", 0.3703, 0.3281, 0.4132], ["Zn", 0.6755, 0.6376, 0.8705], ["Ti", 0.2597, 0.3472, 0.7062], ["Zn", 0.4726, 0.246, 0.6179], ["O", 0.2262, 0.971, 0.9095], ["O", 0.1175, 0.1895, 0.414], ["Zn", 0.0382, 0.6757, 0.9331], ["N", 0.3233, 0.3083, 0.5716], ["Ti", 0.398, 0.1777, 0.202], ["O", 0.5041, 0.6457, 0.5222], ["Ti", 0.3504, 0.7414, 0.1204], ["Ti", 0.5701, 0.5047, 0.4777], ["Zn", 0.3229, 0.4646, 0.1585], ["Ti", 0.9522, 0.8892, 0.3421], ["N", 0.9219, 0.9347, 0.7232], ["O", 0.4509, 0.0342, 0.2605], ["O", 0.146, 0.2091, 0.6948], ["O", 0.7229, 0.4901, 0.9345], ["O", 0.6736, 0.9315, 0.8237], ["Ti", 0.6112, 0.4032, 0.0048], ["O", 0.8901, 0.7511, 0.393], ["Zn", 0.6195, 0.6986, 0.1471], ["O", 0.0132, 0.2364, 0.8757], ["Zn", 0.0957, 0.0148, 0.4508], ["Zn", 0.2461, 0.6691, 0.3793], ["Zn", 0.3378, 0.8383, 0.8478]]}, "run_times": ["r²SCAN and HSE06 on the channel in our DFT code, 2 runs (3 to 12 atoms): 17 to 235 s each on 16 vCPUs (AMD EPYC, Intel Xeon).", "melt, quench and vibrations of the glass with PET-MAD, 6 runs (127 atoms): 1,674 to 3,552 s each on 4 vCPUs (AMD EPYC, Intel Xeon).", "r²SCAN relaxation of the glass in our DFT code, 6 runs (127 atoms): 300 to 844 s each on 16 vCPUs (AMD EPYC, Intel Xeon).", "levels of the glass in our DFT code, once with HSE06 and twice with dielectric-dependent PBE0, 6 runs (127 atoms): 489 to 1,199 s each on 16 vCPUs (AMD EPYC, Intel Xeon).", "melt and quench of the film with PET-MAD, 16 runs (184 atoms): 2,825 to 3,711 s each on 4 vCPUs (AMD EPYC).", "relaxation of the sheet on the film with PET-MAD and D3, 16 runs (220 atoms): 609 to 1,200 s each on 4 vCPUs (AMD EPYC).", "r²SCAN+rVV10 relaxation of the stack in our DFT code, 16 runs (220 atoms): 137 to 630 s each on 16 vCPUs (AMD EPYC, Intel Xeon)."]}